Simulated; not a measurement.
{"formula": "Cu2InSi", "space_group": "P2_1/m", "property": "Bader charges", "method": {"name": "r²SCAN, with Bader's analysis of the density", "program": "our DFT code", "known_error": "In our tests on over 100 crystals, our DFT code's and VASP's mean charges of an element differed by 0.01 e in the median, and by about 0.3 e at most, in perchlorates, where our DFT code's match a calculation with all the electrons."}, "notes": ["A Bader charge is not an oxidation state: in a salt it's usually smaller, and in an alloy it also counts how the atoms share the space.", "Our own script averages the atoms' charges, and gives any maximum of the density on a bond between two like atoms of a non-metal or metalloid to those atoms.", "Electrons between the atoms, as in an electride, count as an atom's unless the density has a maximum there."], "values": {"mean_charges_e": {"Cu": -0.27, "In": 0.44, "Si": 0.09}, "mean_basin_volumes_Å3": {"Cu": 13.6, "In": 19.8, "Si": 15.6}}, "structure": {"cell": {"a": 4.034, "b": 4.945, "c": 6.351, "beta": 98.59}, "sites": [["Cu", "4f", 0.1974, 0.0042, 0.1947], ["In", "2e", 0.2504, 0.25, 0.5906], ["Si", "2e", 0.6721, 0.25, 0.1045]], "relaxed_in": "r²SCAN", "starting_structure": "a calculated one from the Alexandria database"}, "ground_state": {"method": "r²SCAN", "program": "our DFT code", "energy_above_hull_meV_per_atom": 90, "magnetic_order": "none"}, "run_times": {"this_property": ["Our DFT code, r²SCAN single point with Bader charges (8 atoms, 756 k-points): 12 s on 16 vCPUs (AMD EPYC)."]}}